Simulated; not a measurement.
{"material": "GdB₆ on 3C-SiC(110)", "family": "contacts to silicon carbide", "design": {"semiconductor": "3C-SiC", "face": "(110)", "contact": "GdB6"}, "name": "GdB₆ on 3C-SiC(110)", "semiconductor": "3C-SiC", "semiconductor_face": "(110)", "contact": "GdB6", "contact_structure": "relaxed from COD 1009053", "contact_space_group": "Pm-3m", "spin": "none, so any magnetic order is left out", "terminating_element": null, "segregated_element": null, "method": "Periodic cells of alternating semiconductor and contact, each with two interfaces and its own orientation of the contact, which takes the strain. The learned potential PET-MAD chose each cell's endings and arrangement. Our DFT code then relaxed all but the semiconductor's middle in r²SCAN (PAW, 480 eV). A barrier joins r²SCAN's Fermi level to the bulk's HSE06 band edges through the electrostatic potential in that middle, with spin–orbit coupling in the valence edge. It and the interface energy are means of the cell's two interfaces. The interface energy is against the bulk semiconductor and the strained contact, whose strain energy is the learned potential's, at the chemical potentials given, which are in the middle of any range that is left free, and against the pure element for any added atoms. That with no reservoir has each cell at the potentials that favour it least, of those that the two crystals allow. A relaxation has settled once its forces are under 0.12 eV/Å and the next step promises under 0.03 eV, or once they are under 0.35 eV/Å and two steps have gained under 0.03 eV.", "check_against_measurements": {"summary": "This method failed its comparison with measurements on such contacts. Against 8 published barriers of cleanly laid or reacted contacts on bare 6H-SiC, it was 0.39 eV off (root mean square), and 0.18 eV too high on average. Seven more, on oxygen-covered 3C-SiC, were 0.71 eV too low. Over all 15, the difference between two contacts was 0.51 eV off, which is worse than the 0.41 eV of predicting none, and had the right sign in only 12 of 23 pairs that differ by 0.2 eV or more. Most compounds, and interface energies, are unchecked. The calculated gaps are 0.11 to 0.14 eV under the measured ones in Hara's thesis (Kyoto University). So these values are this method's, and aren't known to be a real contact's.", "properties": {}}, "known_limit": "Where our DFT code holds a lanthanide's 4f shell in the core, it uses pslibrary's PAW files with an added f projector. That projector was set by agreement with VASP, so a repeat in VASP isn't wholly independent.", "notes": ["with one cell, the barrier is that of the arrangement found, and another search could give a different one", "the 4f electrons of Gd are held in the core, as for a trivalent atom", "every interface is clean and at 0 K; the search lets the outer 3 to 4 Å of each crystal mix, which for a reactive metal can take up most or all of the contact, as that may be only 11 Å thick", "the search is short and can miss the lowest arrangement, and the barriers have no image lowering or band bending", "the k-mesh is shifted to leave out the zone's centre, so states at a band's very edge aren't sampled; a negative barrier means that the Fermi level lies in the band, and its size is rough", "VASP supplied the band edges' small steps from the k-mesh to the true extrema, and the spin–orbit shift", "the learned potential was given Y in place of Gd"], "electron_barrier_eV": 0.46, "hole_barrier_eV": 1.76, "hse06_band_gap_eV": 2.22, "interface_energy_J_per_m2": 2.06, "interface_energy_with_no_reservoir_J_per_m2": 2.64, "values_are": "means over the cells", "cells_without_a_result": 0, "barrier_standard_error_eV": 0.27, "barrier_standard_error_is": "from the 0.27 eV by which such a contact's cells usually scatter", "chemical_potentials_against_the_elements_eV": {"Si": -0.36, "C": -0.36, "Gd": -1.75, "B": -0.29}, "cells": [{"contact_face": "(100)", "contact_strains_percent": [6.3, 0.2], "area_angstrom2": 53.6, "formula": "C55B60Gd12Si56", "electron_barrier_eV": 0.46, "hole_barrier_eV": 1.76, "interface_energy_J_per_m2": 2.06, "rough_electron_barriers_at_the_semiconductors_upper_and_lower_faces_from_the_field_in_its_middle_eV": [0.34, 0.59], "k_mesh": [6, 4, 1], "largest_force_eV_per_angstrom": 0.155, "relaxation_settled": true, "thickest_mixed_layer_angstrom": 0.0, "contact_atoms": 72, "contact_atoms_over_3.6_angstrom_from_the_semiconductors": 54, "structure_from_the_learned_potential": {"lattice_angstrom": [[-6.157, 0.0, 0.0], [-3.079, -8.707, 0.0], [1.61, -2.277, 36.153]], "species": ["B", "B", "B", "B", "B", "B", "B", "B", "B", "B", "B", "B", "B", "B", "B", "Gd", "Gd", "Gd", "B", "B", "B", "C", "C", "C", "C", "Si", "Si", "Si", "Si", "Si", "C", "C", "Si", "Si", "Si", "C", "C", "C", "Si", "Si", "C", "C", "C", "Si", "Si", "C", "C", "C", "C", "Si", "Si", "Si", "Si", "Si", "C", "Si", "C", "Si", "C", "Si", "C", "Si", "C", "Si", "C", "Si", "C", "Si", "C", "Si", "C", "Si", "C", "Si", "C", "Si", "C", "Si", "C", "Si", "C", "Si", "C", "Si", "C", "Si", "C", "Si", "C", "Si", "C", "Si", "C", "Si", "C", "Si", "C", "Si", "C", "Si", "C", "Si", "C", "Si", "C", "Si", "C", "Si", "C", "Si", "C", "Si", "C", "Si", "C", "Si", "C", "Si", "C", "C", "Si", "C", "C", "Si", "Si", "Si", "Si", "C", "C", "Si", "Si", "C", "B", "B", "B", "Gd", "Gd", "Gd", "B", "B", "B", "B", "B", "B", "B", "B", "B", "B", "B", "B", "B", "B", "B", "B", "B", "B", "Gd", "Gd", "Gd", "B", "B", "B", "B", "B", "B", "B", "B", "B", "B", "B", "B", "B", "B", "B", "B", "B", "B", "Gd", "Gd", "Gd", "B", "B", "B"], "cartesian_positions_angstrom": [[-5.219, -5.358, -15.718], [-7.041, -5.348, -15.729], [-5.21, -7.115, -15.717], [-7.038, -7.133, -15.721], [-8.293, -8.289, -15.703], [-3.955, -8.268, -15.715], [-2.143, -4.232, -15.66], [-3.962, -4.245, -15.665], [-5.239, -1.348, -15.552], [-0.887, -1.345, -15.567], [-2.17, -2.479, -15.485], [-3.96, -2.484, -15.489], [-6.143, -6.209, -14.466], [-6.151, -0.329, -14.379], [-3.066, -3.543, -14.3], [-3.056, -6.299, -14.041], [-3.019, -0.149, -13.784], [-6.152, -3.597, -13.725], [-6.161, -6.248, -12.826], [-6.183, -0.248, -12.776], [-3.079, -3.836, -12.593], [-3.08, -5.289, -11.665], [-6.159, -1.226, -11.635], [-3.078, -1.049, -11.566], [-6.156, -5.299, -11.566], [-1.724, -2.297, -11.534], [-4.439, -2.289, -11.537], [-4.596, -6.478, -11.516], [-7.714, -6.471, -11.512], [-6.158, -8.707, -10.068], [-7.714, -7.625, -10.049], [-4.601, -7.626, -10.05], [-6.157, -0.054, -10.056], [-6.157, -4.323, -10.01], [-3.08, -4.351, -9.973], [-1.549, -3.278, -9.952], [-4.61, -3.275, -9.954], [-6.157, -5.456, -8.493], [-7.699, -6.542, -8.473], [-4.616, -6.543, -8.473], [-3.078, -1.063, -8.483], [-6.157, -1.084, -8.48], [-3.079, -5.463, -8.469], [-1.545, -2.163, -8.452], [-4.612, -2.162, -8.452], [-7.696, -7.62, -6.934], [-4.618, -7.62, -6.934], [-1.54, -3.264, -6.925], [-4.617, -3.265, -6.926], [-6.157, -4.357, -6.935], [-3.078, -8.705, -6.932], [-6.157, -8.705, -6.931], [-3.079, -4.355, -6.924], [-7.696, -6.531, -5.389], [-6.157, -1.088, -5.394], [-4.618, -6.531, -5.389], [-3.079, -1.087, -5.392], [-4.617, -2.177, -5.385], [-6.157, -5.443, -5.394], [-1.54, -2.177, -5.384], [-3.079, -5.444, -5.39], [-6.157, -4.354, -3.848], [-7.696, -7.619, -3.848], [-3.079, -4.354, -3.848], [-4.618, -7.619, -3.848], [-3.079, 0.0, -3.848], [-4.618, -3.265, -3.848], [0.0, 0.0, -3.848], [-1.539, -3.265, -3.848], [-4.618, -2.177, -2.309], [-6.157, -5.442, -2.309], [-1.539, -2.177, -2.309], [-3.079, -5.442, -2.309], [-4.618, -6.531, -2.309], [-3.079, -1.088, -2.309], [-7.696, -6.531, -2.309], [-6.157, -1.088, -2.309], [-3.079, 0.0, -0.77], [-4.618, -3.265, -0.77], [0.0, 0.0, -0.77], [-1.539, -3.265, -0.77], [-3.079, -4.354, -0.77], [-4.618, -7.619, -0.77], [-6.157, -4.354, -0.77], [-7.696, -7.619, -0.77], [-4.618, -6.531, 0.77], [-3.079, -1.088, 0.77], [-7.696, -6.531, 0.77], [-6.157, -1.088, 0.77], [-1.539, -2.177, 0.77], [-3.079, -5.442, 0.77], [-4.618, -2.177, 0.77], [-6.157, -5.442, 0.77], [-3.079, -4.354, 2.309], [-4.618, -7.619, 2.309], [-6.157, -4.354, 2.309], [-7.696, -7.619, 2.309], [0.0, 0.0, 2.309], [-1.539, -3.265, 2.309], [-3.079, 0.0, 2.309], [-4.618, -3.265, 2.309], [-1.539, -2.177, 3.848], [-3.079, -5.442, 3.848], [-4.618, -2.177, 3.848], [-6.157, -5.442, 3.848], [-7.696, -6.531, 3.848], [-6.157, -1.088, 3.848], [-4.618, -6.531, 3.848], [-3.079, -1.088, 3.848], [0.006, -0.021, 5.387], [-1.539, -3.24, 5.385], [-3.084, -0.021, 5.385], [-4.618, -3.25, 5.449], [-6.16, -4.33, 5.377], [-7.697, -7.645, 5.377], [-3.076, -4.33, 5.378], [-4.618, -7.64, 5.396], [-7.697, -6.524, 6.869], [-6.165, -5.453, 6.86], [-3.069, -5.45, 6.862], [-4.616, -6.484, 6.895], [-6.14, -1.105, 6.959], [-3.096, -1.106, 6.957], [-1.539, -2.186, 6.965], [-4.619, -2.259, 7.119], [-6.133, -8.597, 8.34], [-3.099, -8.607, 8.355], [-1.541, -3.264, 8.42], [-4.614, -7.444, 8.447], [-6.363, -4.534, 8.487], [-2.874, -4.53, 8.492], [-7.696, -7.505, 8.535], [-4.621, -3.476, 9.08], [-7.69, -6.066, 9.446], [-4.628, -8.511, 9.653], [-4.617, -5.826, 10.548], [-1.49, -2.478, 10.589], [-7.643, -8.454, 10.894], [-4.601, -2.867, 10.86], [-7.671, -5.819, 11.144], [-4.596, -8.477, 11.277], [-3.684, -1.919, 12.239], [-5.48, -1.906, 12.247], [-3.691, -3.674, 12.224], [-5.499, -3.666, 12.236], [-2.405, -4.79, 12.309], [-6.779, -4.782, 12.3], [-2.427, -0.742, 12.448], [-0.574, -0.732, 12.431], [-2.402, -6.549, 12.519], [-6.736, -6.526, 12.512], [-5.484, -7.664, 12.555], [-3.659, -7.681, 12.533], [-4.553, -8.626, 13.678], [-7.636, -5.551, 13.621], [-4.565, -2.806, 13.468], [-7.271, -8.454, 14.612], [-4.15, -5.624, 14.488], [-1.079, -2.702, 14.504], [-4.489, -8.554, 15.271], [-7.573, -5.572, 15.251], [-4.493, -2.733, 15.142], [-5.374, -7.61, 16.46], [-2.312, -4.705, 16.465], [-5.373, -1.822, 16.419], [-3.565, -7.64, 16.457], [-6.661, -4.714, 16.46], [-3.575, -1.849, 16.416], [-2.305, -0.728, 16.471], [-2.299, -6.506, 16.481], [-5.386, -3.616, 16.406], [-0.483, -0.704, 16.466], [-6.647, -6.476, 16.478], [-3.583, -3.606, 16.402], [-4.479, -8.527, 17.657], [-7.56, -5.555, 17.711], [-4.48, -2.763, 17.639], [-7.219, -8.501, 18.377], [-4.112, -5.606, 18.486], [-1.039, -2.695, 18.434], [-4.508, -8.517, 19.252], [-7.59, -5.547, 19.357], [-4.504, -2.807, 19.287]]}, "structure_relaxed_in_r2scan": {"lattice_angstrom": [[-6.157, 0.0, 0.0], [-3.079, -8.707, 0.0], [1.585, -2.271, 36.285]], "species": ["B", "B", "B", "B", "B", "B", "B", "B", "B", "B", "B", "B", "B", "B", "B", "Gd", "Gd", "Gd", "B", "B", "B", "C", "C", "C", "C", "Si", "Si", "Si", "Si", "Si", "C", "C", "Si", "Si", "Si", "C", "C", "C", "Si", "Si", "C", "C", "C", "Si", "Si", "C", "C", "C", "C", "Si", "Si", "Si", "Si", "Si", "C", "Si", "C", "Si", "C", "Si", "C", "Si", "C", "Si", "C", "Si", "C", "Si", "C", "Si", "C", "Si", "C", "Si", "C", "Si", "C", "Si", "C", "Si", "C", "Si", "C", "Si", "C", "Si", "C", "Si", "C", "Si", "C", "Si", "C", "Si", "C", "Si", "C", "Si", "C", "Si", "C", "Si", "C", "Si", "C", "Si", "C", "Si", "C", "Si", "C", "Si", "C", "Si", "C", "Si", "C", "Si", "C", "C", "Si", "C", "C", "Si", "Si", "Si", "Si", "C", "C", "Si", "Si", "C", "B", "B", "B", "Gd", "Gd", "Gd", "B", "B", "B", "B", "B", "B", "B", "B", "B", "B", "B", "B", "B", "B", "B", "B", "B", "B", "Gd", "Gd", "Gd", "B", "B", "B", "B", "B", "B", "B", "B", "B", "B", "B", "B", "B", "B", "B", "B", "B", "B", "Gd", "Gd", "Gd", "B", "B", "B"], "cartesian_positions_angstrom": [[-5.228, -5.383, -15.75], [-7.037, -5.388, -15.751], [-5.217, -7.161, -15.726], [-7.045, -7.168, -15.74], [-8.291, -8.316, -15.729], [-3.965, -8.316, -15.723], [-2.163, -4.292, -15.696], [-3.958, -4.284, -15.697], [-5.22, -1.388, -15.631], [-0.89, -1.394, -15.626], [-2.159, -2.518, -15.555], [-3.945, -2.516, -15.562], [-6.137, -6.239, -14.485], [-6.126, -0.416, -14.411], [-3.06, -3.561, -14.331], [-3.065, -6.374, -14.036], [-3.074, -0.205, -13.851], [-6.156, -3.606, -13.794], [-6.148, -6.283, -12.831], [-6.139, -0.21, -12.784], [-3.07, -3.809, -12.608], [-3.074, -5.272, -11.678], [-6.158, -1.248, -11.639], [-3.079, -1.048, -11.557], [-6.158, -5.304, -11.582], [-1.71, -2.283, -11.523], [-4.446, -2.285, -11.524], [-4.596, -6.488, -11.525], [-7.719, -6.503, -11.532], [-6.157, -8.699, -10.073], [-7.715, -7.625, -10.039], [-4.597, -7.627, -10.041], [-6.156, -0.066, -10.064], [-6.158, -4.327, -10.022], [-3.076, -4.358, -9.977], [-1.548, -3.278, -9.942], [-4.607, -3.281, -9.942], [-6.156, -5.454, -8.495], [-7.7, -6.536, -8.478], [-4.613, -6.538, -8.478], [-3.078, -1.053, -8.481], [-6.157, -1.078, -8.474], [-3.079, -5.456, -8.468], [-1.545, -2.158, -8.451], [-4.611, -2.158, -8.452], [-7.694, -7.614, -6.932], [-4.619, -7.615, -6.933], [-1.539, -3.26, -6.919], [-4.617, -3.262, -6.921], [-6.157, -4.354, -6.944], [-3.078, -8.7, -6.936], [-6.157, -8.704, -6.932], [-3.077, -4.35, -6.928], [-7.695, -6.525, -5.389], [-6.156, -1.08, -5.393], [-4.619, -6.526, -5.39], [-3.079, -1.082, -5.388], [-4.618, -2.172, -5.386], [-6.156, -5.435, -5.397], [-1.538, -2.171, -5.384], [-3.078, -5.438, -5.391], [-6.157, -4.354, -3.848], [-7.696, -7.619, -3.848], [-3.079, -4.354, -3.848], [-4.618, -7.619, -3.848], [-3.079, 0.0, -3.848], [-4.618, -3.265, -3.848], [0.0, 0.0, -3.848], [-1.539, -3.265, -3.848], [-4.618, -2.177, -2.309], [-6.157, -5.442, -2.309], [-1.539, -2.177, -2.309], [-3.079, -5.442, -2.309], [-4.618, -6.531, -2.309], [-3.079, -1.088, -2.309], [-7.696, -6.531, -2.309], [-6.157, -1.088, -2.309], [-3.079, 0.0, -0.77], [-4.618, -3.265, -0.77], [0.0, 0.0, -0.77], [-1.539, -3.265, -0.77], [-3.079, -4.354, -0.77], [-4.618, -7.619, -0.77], [-6.157, -4.354, -0.77], [-7.696, -7.619, -0.77], [-4.618, -6.531, 0.77], [-3.079, -1.088, 0.77], [-7.696, -6.531, 0.77], [-6.157, -1.088, 0.77], [-1.539, -2.177, 0.77], [-3.079, -5.442, 0.77], [-4.618, -2.177, 0.77], [-6.157, -5.442, 0.77], [-3.079, -4.354, 2.309], [-4.618, -7.619, 2.309], [-6.157, -4.354, 2.309], [-7.696, -7.619, 2.309], [0.0, 0.0, 2.309], [-1.539, -3.265, 2.309], [-3.079, 0.0, 2.309], [-4.618, -3.265, 2.309], [-1.539, -2.177, 3.848], [-3.079, -5.442, 3.848], [-4.618, -2.177, 3.848], [-6.157, -5.442, 3.848], [-7.696, -6.531, 3.848], [-6.157, -1.088, 3.848], [-4.618, -6.531, 3.848], [-3.079, -1.088, 3.848], [0.009, -0.016, 5.382], [-1.539, -3.233, 5.389], [-3.086, -0.016, 5.381], [-4.617, -3.254, 5.446], [-6.165, -4.334, 5.383], [-7.696, -7.637, 5.377], [-3.069, -4.335, 5.385], [-4.617, -7.636, 5.398], [-7.695, -6.527, 6.873], [-6.161, -5.455, 6.865], [-3.07, -5.454, 6.868], [-4.615, -6.479, 6.898], [-6.142, -1.098, 6.95], [-3.093, -1.099, 6.949], [-1.539, -2.188, 6.977], [-4.618, -2.251, 7.111], [-6.122, -8.592, 8.334], [-3.107, -8.6, 8.344], [-1.54, -3.269, 8.429], [-4.613, -7.45, 8.463], [-6.362, -4.534, 8.502], [-2.871, -4.539, 8.512], [-7.693, -7.506, 8.544], [-4.616, -3.497, 9.105], [-7.692, -6.044, 9.461], [-4.623, -8.532, 9.669], [-4.641, -5.838, 10.623], [-1.478, -2.543, 10.662], [-7.661, -8.517, 10.896], [-4.598, -2.904, 10.926], [-7.668, -5.832, 11.162], [-4.594, -8.509, 11.303], [-3.67, -1.939, 12.316], [-5.485, -1.934, 12.319], [-3.686, -3.7, 12.298], [-5.496, -3.698, 12.308], [-2.402, -4.819, 12.359], [-6.769, -4.812, 12.357], [-2.423, -0.778, 12.494], [-0.589, -0.768, 12.487], [-2.417, -6.576, 12.527], [-6.757, -6.574, 12.526], [-5.493, -7.697, 12.573], [-3.674, -7.69, 12.556], [-4.575, -8.626, 13.733], [-7.662, -5.617, 13.673], [-4.582, -2.841, 13.546], [-7.643, -8.498, 14.568], [-4.536, -5.724, 14.459], [-1.459, -2.747, 14.405], [-4.555, -8.586, 15.334], [-7.643, -5.639, 15.31], [-4.566, -2.784, 15.212], [-5.46, -7.679, 16.541], [-2.382, -4.767, 16.531], [-5.458, -1.888, 16.485], [-3.651, -7.676, 16.537], [-6.735, -4.764, 16.526], [-3.658, -1.887, 16.475], [-2.39, -0.764, 16.528], [-2.383, -6.546, 16.549], [-5.463, -3.662, 16.474], [-0.574, -0.764, 16.534], [-6.735, -6.544, 16.547], [-3.664, -3.66, 16.473], [-4.552, -8.59, 17.741], [-7.63, -5.614, 17.779], [-4.554, -2.794, 17.709], [-7.609, -8.626, 18.506], [-4.519, -5.615, 18.612], [-1.361, -2.742, 18.724], [-4.545, -8.568, 19.347], [-7.622, -5.606, 19.428], [-4.551, -2.831, 19.357]]}}], "notes_on_the_results": {"notes": ["the search could add or remove atoms at the chemical potentials given, as if from a reservoir, and the interface energy includes what that gained; had the two crystals been their only source, with pure elements left over, the same cells would give 2.64 J/m², or less if those elements reacted in turn"]}, "run_times": ["structure search with the learned potential PET-MAD, 2 runs (172 to 183 atoms): 800 to 1,123 s each on 16 vCPUs (AMD EPYC).", "r²SCAN relaxation in our DFT code (183 atoms): 643 s on 16 vCPUs (Intel Xeon).", "r²SCAN single point in our DFT code (183 atoms): 643 s on 16 vCPUs (Intel Xeon)."]}